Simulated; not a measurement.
{"formula": "Zr3AuZn2", "space_group": "P4/mmm", "property": "relaxed structure and formation energy", "method": {"name": "r²SCAN", "program": "our DFT code", "known_error": "On alloys and other crystals with few anions or none in our tests, it missed measured formation enthalpies by 0.05 eV per atom and volumes by 1.5% on average. Its competing phases and elements may have used any of our builds. Put on one zero, their energies agreed within 0.13 meV per atom in nine of ten, but about one magnetic run in fifty ended in another state."}, "notes": ["A learned potential took the relaxation's first steps, and DFT finished it. No distortion of lower symmetry was looked for, except any that an order of spins or orbitals brings, so the crystal may be unstable against one.", "The values with spin–orbit coupling rest on a further run, with no atom moved. All the others leave it out. In our tests on six compounds, our DFT code and VASP differed by 0.01 eV per atom on average in the coupling's effect on the formation energy.", "The hull is built from a list of measured and predicted phases of these elements, in the same method. Most of those were relaxed by a learned potential and then loosely by DFT, which in a few left the potential's cell as it was.", "In our tests the cohesive energies of 22 transition metals missed by 0.4 eV per atom on average, and a compound carries its elements' errors in proportion.", "The states at the Fermi level are averaged over about 0.1 eV.", "A label such as Zr1 counts that element's sites, in the structure's order.", "The formation energy is relative to ω-Zr (lower in r²SCAN than its usual form), fcc Au and hcp Zn.", "Our list of phases has no other structure of this formula, so none was compared."], "structure": {"cell": {"a": 3.323, "c": 10.256}, "sites": [["Zr", "1a", 0, 0, 0], ["Zr", "2g", 0, 0, 0.3245], ["Au", "1d", 0.5, 0.5, 0.5], ["Zn", "2h", 0.5, 0.5, 0.1615]], "relaxed_in": "r²SCAN", "before_relaxation": {"source": "a calculated one from the Alexandria database", "space_group": "P4/mmm", "cell": {"a": 3.331, "c": 10.383}, "sites": [["Zr", "1a", 0, 0, 0], ["Zr", "2g", 0, 0, 0.324], ["Au", "1d", 0.5, 0.5, 0.5], ["Zn", "2h", 0.5, 0.5, 0.1616]]}}, "values": {"formation_energy_eV_per_atom": -0.367, "energy_above_hull_meV_per_atom": 48, "cohesive_energy_eV_per_atom": 4.27, "band_gap_eV": 0.0, "states_at_fermi_level_per_eV_per_atom": 0.72, "unenhanced_sommerfeld_coefficient_mJ_per_K2_per_mol_of_atoms": 1.71, "density_g_per_cm3": 8.82, "volume_Å3_per_atom": 18.87, "magnetic_order": "none", "formation_energy_with_spin_orbit_eV_per_atom": -0.378, "band_gap_with_spin_orbit_eV": 0.0, "states_at_fermi_level_with_spin_orbit_per_eV_per_atom": 0.76, "dimensions_of_bonding": 3, "is_polar": false, "nearest_neighbours_Å": {"Zr–Zn": 2.87, "Zr–Au": 2.96}, "neighbours": {"Zr1": "8 Zn at 2.87 Å and 6 Zr (4 at 3.32 and 2 at 3.33 Å)", "Zr2": "4 Zn at 2.88 Å, 4 Au at 2.96 Å and 6 Zr (4 at 3.32, 1 at 3.33 and 1 at 3.60 Å)", "Au": "8 Zr at 2.96 Å and 4 Au at 3.32 Å", "Zn": "8 Zr (4 at 2.87 and 4 at 2.88 Å) and 5 Zn (1 at 3.31 and 4 at 3.32 Å)"}, "shortest_distances_of_other_pairs_Å": {"Au–Zn": 3.47}, "lowest_mixture_of_other_formulas": [{"formula": "ZrZn", "space_group": "Pm-3m", "share_of_atoms": 0.667, "formation_energy_eV_per_atom": -0.322, "structure_is_from": "the Materials Project"}, {"formula": "ZrAu", "space_group": "P4/nmm", "share_of_atoms": 0.333, "formation_energy_eV_per_atom": -0.599, "structure_is_by_analogy": true}], "energy_above_that_mixture_meV_per_atom": 48}, "notes_on_the_results": {"notes": ["No lower state came from starting with parallel or opposed spins."]}, "run_times": {"relaxation_and_ground_state": ["The learned potential PET-MAD, first guess at the structure, which DFT may not use (6 atoms): 13 s on 4 vCPUs (AMD EPYC).", "Our DFT code, r²SCAN single point, 11 runs: from 7 s (6 atoms, 288 k-points, light settings) to 33 s (12 atoms, 144 k-points, spin-polarised, light settings) on 4 vCPUs (AMD EPYC), summing to 2.8 min.", "Our DFT code, r²SCAN relaxation (6 atoms, 324 k-points, 6 steps): 15 s on 4 vCPUs (AMD EPYC).", "Our DFT code, r²SCAN single point with band energies (6 atoms, 392 k-points, bands at 196 k-points): 21 s on 4 vCPUs (AMD EPYC).", "Our DFT code, r²SCAN single point with density of states (6 atoms, 144 k-points, 1,152-point k-mesh for the density of states): 12 s on 4 vCPUs (AMD EPYC).", "Our DFT code, r²SCAN+SOC single point with density of states (6 atoms, 144 k-points, 1,152-point k-mesh for the density of states): 12 s on 16 vCPUs (AMD EPYC).", "Together these used 18 vCPU-minutes."]}}